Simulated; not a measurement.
{"formula": "LaZnSn", "space_group": "P6_3/mmc", "property": "vacancy", "of": {"defect": "La vacancy", "site": ["La", "2b", 0, 0, 0.25], "charge": 0}, "method": {"name": "r²SCAN supercell, relaxed in a fixed cell", "program": "dft", "known_error": "In 25 pure metals the vacancy's energy was 0.3 eV from the measured one on average and up to 1.1 eV off; no alloy or metallic compound was checked, and of magnetic compounds only two oxides, whose O vacancies were 0.3 and 0.9 eV too high."}, "notes": ["It is in a supercell of 84 atoms that repeats every 12.1 Å.", "Its cell was run without spin, so no moment was looked for. The defect shifts the Fermi level of so small a cell, so the energy can lie 0.5 eV above a lone defect's.", "In the compound the chemical potential of La is at most its element's, and wherever it is lower, the vacancy costs less by as much.", "An element's sites are numbered in the order in which the structure lists them.", "The values leave out spin–orbit coupling."], "values": {"formation_energy_with_its_atom_put_in_its_element_eV": 3.68, "the_same_with_no_atom_moved_eV": 4.32, "element_as": "double hcp La (space group P6_3/mmc)", "change_of_net_moment_muB": null}, "structure": {"cell": {"a": 4.581, "c": 17.359}, "sites": [["La", "2a", 0, 0, 0], ["La", "2b", 0, 0, 0.25], ["Zn", "4f", "1/3", "2/3", 0.1557], ["Sn", "4f", "1/3", "2/3", 0.617]], "relaxed_in": "r²SCAN", "starting_structure": "a calculated one from the Materials Project"}, "ground_state": {"method": "r²SCAN", "program": "dft", "energy_above_hull_meV_per_atom": 0, "magnetic_order": "none"}, "notes_on_the_results": {"notes": ["Of the sites that DFT relaxed, the cheapest is La2. The energy with no atom moved is rough, since it adds the gain by relaxing as found on the relaxation's coarser k-points.", "Relaxing moves the nearest atoms: 6 Zn by 0.34 Å inwards; 6 Sn by 0.01 Å outwards. The distances that shorten by 0.4 Å or more, to under 3.6 Å, are 3 Zn–Zn from 3.28 to 2.73 Å.", "The final run's finer k-points raised the vacancy's energy by 0.16 eV, which is included. A learned potential (PET-OMat) gave DFT its first guesses, and found no other low minimum by pushing the atoms around this vacancy. From the undistorted crystal, DFT reached the same energy. Also relaxed: La1, 0.08 eV higher (its largest move is Zn's 0.05 Å)."]}, "run_times": {"this_property": ["The learned potential PET-OMat, relaxations of a supercell with a vacancy (83 atoms, 2 defect positions): 46 s on 16 vCPUs (Intel Xeon).", "r²SCAN relaxation in a fixed cell, 4 runs (18 k-points): from 71 s (83 atoms, 5 steps) to 3.1 min (84 atoms, 5 steps) on 16 vCPUs (AMD EPYC), summing to 7.7 min.", "r²SCAN single point, 5 runs: from 15 s (12 atoms, 700 k-points) to 3.2 min (83 atoms, 100 k-points) on 16 vCPUs (AMD EPYC), summing to 8.3 min.", "r²SCAN single point (12 atoms, 126 k-points): 16 s on 4 vCPUs (AMD EPYC).", "Together these used 4.5 vCPU-hours.", "Its runs, timed or not, include those on the perfect crystal, but not any shared ones behind its element's energy."]}}